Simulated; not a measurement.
{"formula": "Pd5Cu6Au", "space_group": "Cmmm", "property": "plasma frequency and Fermi velocity", "method": {"name": "r²SCAN", "program": "The DFT code and BoltzTraP2 26.3.1", "known_error": "In our tests on 28 metals, its plasma frequencies missed the measured ones by 13% in the median and were mostly too high, most of all in the magnets Fe and FeSn, at 1.7 and 2.6 times the measured."}, "notes": ["BoltzTraP2 interpolated the bands from 1530 irreducible k-points. The sums over the Fermi surface are at 300 K, without spin–orbit coupling. The plasma frequency is Drude's, unscreened. All electrons are taken to have one mean free path λ, which isn't calculated. Correlations that make electrons heavier are left out."], "values": {"plasma_frequency_eV": 5.84, "rms_fermi_velocity_1e5_m_per_s": 8.83, "resistivity_times_mean_free_path_1e-16_ohm_m2": 13.0, "lowest_plasma_frequency_eV": 5.74, "highest_plasma_frequency_eV": 5.93, "resistivity_times_mean_free_path_along_best_axis_1e-16_ohm_m2": 12.8, "resistivity_times_mean_free_path_along_worst_axis_1e-16_ohm_m2": 13.3}, "structure": {"cell": {"a": 4.227, "b": 12.683, "c": 6.001}, "sites": [["Pd", "2a", 0, 0, 0], ["Pd", "4i", 0, 0.3332, 0], ["Pd", "4j", 0, 0.3334, 0.5], ["Cu", "4l", 0, 0.5, 0.2448], ["Cu", "8n", 0, 0.1681, 0.2477], ["Au", "2d", 0, 0, 0.5]], "relaxed_in": "r²SCAN", "starting_structure": "a calculated one from the Open Quantum Materials Database"}, "ground_state": {"method": "r²SCAN", "program": "dft", "energy_above_hull_meV_per_atom": 0, "magnetic_order": "none"}, "notes_on_the_results": {"notes": ["The plasma frequency is 5.93 eV along b, 5.84 along c and 5.74 along a, with a root mean square of 5.84. On their own k-mesh, these sums have 0.22 states per eV and atom at the Fermi level.", "The resistivity times λ is 12.8 × 10⁻¹⁶ Ω m² along b, 12.9 along c and 13.3 along a, with a harmonic mean of 13.0."]}, "run_times": {"this_property": ["r²SCAN single point with band energies, 9 runs (12 atoms, 270 k-points): from 12 s (bands at 99 k-points) to 25 s (bands at 320 k-points) on 16 vCPUs (AMD EPYC), summing to 3.2 min.", "BoltzTraP2, band interpolation and Boltzmann transport, 4 runs (12 atoms, 8 bands): from 15 s (228 irreducible k-points) to 34 s (1,530 irreducible k-points) on 4 vCPUs (AMD EPYC), summing to 84 s.", "Together these used 56 vCPU-minutes."]}}